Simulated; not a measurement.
{"formula": "Ba2Zn3Ga4Al", "space_group": "P-4m2", "property": "electric field gradients and quadrupole couplings", "method": {"name": "r²SCAN", "program": "our DFT code", "known_error": "In our tests on 74 crystals, 83 quadrupole couplings of various elements lay typically 10% from the measured ones, and within 25% four times in five, though small ones can be far off."}, "notes": ["The gradients are for atoms at rest. Vzz is the tensor's principal value of largest size. A coupling is the size of eQVzz/h, for the isotope's tabulated quadrupole moment Q (Stone, IAEA, INDC(NDS)-0833, 2021). A site's number counts its element's sites in the structure's order."], "values": {"sites": {"Ba": {"Vzz_1e21_V_per_m2": 3.93, "asymmetry": 0.37, "isotope": "137Ba", "quadrupole_coupling_size_MHz": 22.4, "highest_NQR_line_MHz": 11.5}, "Zn1": {"Vzz_1e21_V_per_m2": -2.46, "asymmetry": 0.0, "isotope": "67Zn", "quadrupole_coupling_size_MHz": 7.26, "highest_NQR_line_MHz": 2.18}, "Zn2": {"Vzz_1e21_V_per_m2": -0.31, "asymmetry": 0.01, "isotope": "67Zn", "quadrupole_coupling_size_MHz": 0.927, "highest_NQR_line_MHz": 0.278}, "Ga1": {"Vzz_1e21_V_per_m2": -7.0, "asymmetry": 0.0, "isotope": "69Ga", "quadrupole_coupling_size_MHz": 28.9, "highest_NQR_line_MHz": 14.5}, "Ga2": {"Vzz_1e21_V_per_m2": -6.23, "asymmetry": 0.0, "isotope": "69Ga", "quadrupole_coupling_size_MHz": 25.7, "highest_NQR_line_MHz": 12.9}, "Ga3": {"Vzz_1e21_V_per_m2": -1.52, "asymmetry": 0.27, "isotope": "69Ga", "quadrupole_coupling_size_MHz": 6.28, "highest_NQR_line_MHz": 3.18}, "Al": {"Vzz_1e21_V_per_m2": -1.59, "asymmetry": 0.0, "Vzz_axis": "along c", "isotope": "27Al", "quadrupole_coupling_size_MHz": 5.63, "highest_NQR_line_MHz": 1.69}}}, "structure": {"cell": {"a": 4.435, "c": 11.19}, "sites": [["Ba", "2g", 0, 0.5, 0.2515], ["Zn", "1a", 0, 0, 0], ["Zn", "2g", 0, 0.5, 0.6282], ["Ga", "1c", 0.5, 0.5, 0.5], ["Ga", "1d", 0, 0, 0.5], ["Ga", "2g", 0, 0.5, 0.8681], ["Al", "1b", 0.5, 0.5, 0]], "relaxed_in": "r²SCAN", "starting_structure": "a calculated one from the Alexandria database"}, "ground_state": {"method": "r²SCAN", "program": "our DFT code", "energy_above_hull_meV_per_atom": 22, "magnetic_order": "none"}, "repeats": [{"of": "a calculation of field gradients", "report": ["Electric field gradients at Al, by VASP in r²SCAN, for the crystal at rest. Vzz is the tensor's principal value of largest size, in 10²¹ V/m², and η its asymmetry. C_Q is the size of eQVzz/h, for ²⁷Al, which has spin 5/2 and Q = +146.6 mb. Every atom is held where it was in our DFT code's calculation of the field gradients.", "Al: Vzz = −1.64 along c and η = 0, so ²⁷Al has C_Q = 5.81 MHz and its highest NQR line at 1.74 MHz.", "Vzz at other sites: Ba +3.81, Zn1 −2.30, Zn2 −0.31, Ga1 −6.57, Ga2 −5.85, Ga3 −1.49.", "In our tests in r²SCAN, gradients of over 10²¹ V/m² differed between the two codes by 2.5% in the median, and by 14% or more at one site in ten.", "The number of sites follows from the structure, which the repeat holds, so it isn't checked."]}], "notes_on_the_results": {"notes": ["By Löwdin's projections, Al's p orbital along the axis of Vzz holds 0.73 electrons, and the two across it 0.71 each on average. These counts move charge from anions to cations, so they compare only between sites with like neighbours, and to about 0.03 electron. In our tests an imbalance of under 0.2 electron followed the gradient poorly.", "At Ba, Zn1, Zn2, Ga1, Ga2 and Ga3, a coarser mesh of k-points may change the gradient by up to a quarter, or by 0.04 × 10²¹ V/m² where it is small."]}, "run_times": {"this_property": ["Our DFT code, r²SCAN single point with electric field gradients (10 atoms, 1,690 k-points): 26 s on 16 vCPUs (AMD EPYC).", "Our DFT code, r²SCAN single point with electric field gradients (10 atoms, 784 k-points): 53 s on 4 vCPUs (AMD EPYC).", "Our DFT code, r²SCAN single point (10 atoms, 384 k-points): 38 s on 4 vCPUs (AMD EPYC).", "Together these used 13 vCPU-minutes."]}}